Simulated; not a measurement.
{"formula": "Fe5Al", "space_group": "Cmmm", "property": "relaxed structure and formation energy", "method": {"name": "r²SCAN", "program": "dft", "known_error": "On magnetic metals in our tests, it missed measured formation enthalpies by 0.08 eV per atom and volumes by 2% on average. Its competing phases and elements may have used any of our builds. Put on one zero, their energies agreed within 0.13 meV per atom in nine of ten, but about one magnetic run in fifty ended in another state."}, "notes": ["A learned potential took the relaxation's first steps, and DFT finished it. No distortion of lower symmetry was looked for, except any that an order of spins or orbitals brings, so the crystal may be unstable against one.", "The hull is built from a list of measured and predicted phases of these elements, in the same method. Most of those were relaxed by a learned potential and then loosely by DFT, which in a few left the potential's cell as it was.", "In our tests the cohesive energies of 22 transition metals missed by 0.4 eV per atom on average, and a compound carries its elements' errors in proportion.", "The states at the Fermi level are averaged over about 0.1 eV.", "A label such as Fe1 counts that element's sites, in the structure's order.", "The formation energy is relative to ferromagnetic bcc Fe and fcc Al.", "r²SCAN puts the magnetic metals Cr, Fe and Co too low in energy beside many of their compounds, so one that has been made can seem unstable, most of all where that element is among its competing phases. In our tests, the formation energies of CoSb, Co₂P, Zr₂Co, HfCo₂, FeGe, FeSi and Cr₃Si lay about 0.1 to 0.2 eV per atom above measured ones, but those of Pt's alloys with Cr or Fe (CrPt₃, FePt, FePt₃ and Fe₃Pt) lay about as far below.", "r²SCAN can give a metal moments that are too large, or that the real one lacks, and can choose the wrong order."], "structure": {"cell": {"a": 3.038, "b": 11.874, "c": 4.013}, "sites": [["Fe", "2a", 0, 0, 0], ["Fe", "4i", 0, 0.3355, 0], ["Fe", "4j", 0, 0.1701, 0.5], ["Al", "2c", 0.5, 0, 0.5]], "relaxed_in": "r²SCAN", "before_relaxation": {"source": "a calculated one from the Alexandria database", "space_group": "Cmmm", "cell": {"a": 2.906, "b": 12.006, "c": 4.028}, "sites": [["Fe", "2a", 0, 0, 0], ["Fe", "4i", 0, 0.3356, 0], ["Fe", "4j", 0, 0.1714, 0.5], ["Al", "2c", 0.5, 0, 0.5]]}}, "values": {"formation_energy_eV_per_atom": -0.098, "energy_above_hull_meV_per_atom": 40, "cohesive_energy_eV_per_atom": 4.58, "band_gap_eV": 0.0, "states_at_fermi_level_per_eV_per_atom": 0.67, "unenhanced_sommerfeld_coefficient_mJ_per_K2_per_mol_of_atoms": 1.58, "density_g_per_cm3": 7.02, "volume_Å3_per_atom": 12.06, "magnetic_order": "ferromagnetic", "kind_of_order_is_decided_in_this_method": true, "net_moment_μB_per_formula_unit": 12.82, "dimensions_of_bonding": 3, "is_polar": false, "nearest_neighbours_Å": {"Fe–Fe": 2.43, "Fe–Al": 2.52}, "neighbours": {"Fe1": "8 Fe (4 at 2.47 and 4 at 2.85 Å) and 4 Al at 2.52 Å", "Fe2": "10 Fe at 2.47 to 2.81 Å and 2 Al at 2.80 Å", "Fe3": "10 Fe at 2.43 to 2.85 Å and 2 Al at 2.53 Å", "Al": "12 Fe (4 at 2.52, 4 at 2.53 and 4 at 2.80 Å)"}, "shortest_distances_of_other_pairs_Å": {"Al–Al": 3.04}, "lowest_mixture_of_other_formulas": [{"formula": "Fe13Al2", "space_group": "P-1", "share_of_atoms": 0.714, "formation_energy_eV_per_atom": -0.108, "structure_is_from": "our own calculations"}, {"formula": "Fe3Al", "space_group": "R-3m", "share_of_atoms": 0.286, "formation_energy_eV_per_atom": -0.188, "structure_is_from": "our own calculations"}], "energy_above_that_mixture_meV_per_atom": 32}, "notes_on_the_results": {"notes": ["The crystal lies 40 meV per atom above another structure of this formula, one built by analogy with a form of Fe₄GaAl, in space group C2/m. That structure has a formation energy of −0.138 eV per atom and 11.9 Å³ per atom, and is listed with 6 atoms in its primitive cell. On its own mesh of k-points, that structure's gap is zero in r²SCAN."]}, "run_times": {"relaxation_and_ground_state": ["The learned potential PET-OMat, first guess at the structure, which DFT may not use (6 atoms): 8 s on 4 vCPUs (Intel Xeon).", "r²SCAN single point, 9 runs (6 atoms): from 8 s (120 k-points, spin-polarised) to 33 s (1,296 k-points, spin-polarised) on 4 vCPUs (AMD EPYC), summing to 2.4 min.", "r²SCAN single point, 22 runs (12 atoms, spin-polarised): from 7 s to 31 s (both of those: 320 k-points, light settings) on 16 vCPUs, summing to 4.2 min.", "r²SCAN relaxation, 4 runs (spin-polarised): from 12 s (6 atoms, 560 k-points, 6 steps) to 24 s (12 atoms, 252 k-points, 8 steps) on 16 vCPUs (AMD EPYC), summing to 77 s.", "r²SCAN single point (6 atoms, 640 k-points, spin-polarised, light settings): 4.5 min on 4 vCPUs (AMD EPYC).", "r²SCAN single point with band energies (6 atoms, 1,296 k-points, bands at 491 k-points, spin-polarised): 15 s on 16 vCPUs (AMD EPYC).", "Together these used 2.0 vCPU-hours."]}}